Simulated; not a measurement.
{"formula": "Na2Ba2UO2S4", "space_group": "P-1", "property": "lattice thermal conductivity", "of": {"temperature_K": 600}, "method": {"name": "the phonons' Boltzmann equation with three-phonon, four-phonon and isotope scattering, and wave-like tunnelling between branches, on forces from r²SCAN", "program": "The DFT code, phono3py 4.13 and FourPhonon 1.3, with our own scripts for the force constants", "known_error": "In our tests near 300 K, some in PBEsol, crystals that were too anharmonic for this method or had imaginary modes came out at 0.3 to 4 times the measured value."}, "notes": ["An element's sites are numbered in the order in which the structure lists them.", "Wavevectors q are in the reciprocal axes of the conventional cell.", "The vibrations are calculated without spin–orbit coupling, which can shift them with such heavy atoms.", "The remaining notes are on the crystal's structure and ground state.", "The gap in r²SCAN is typically 20 to 30% too narrow, by our tests."], "caution": "Some of these results are doubtful; see the notes after them.", "structure": {"cell": {"a": 6.394, "b": 6.744, "c": 6.793, "alpha": 81.21, "beta": 67.13, "gamma": 72.77}, "sites": [["Na", "2i", 0.1291, 0.4063, 0.2104], ["Ba", "2i", 0.4187, 0.8095, 0.3247], ["U", "1a", 0, 0, 0], ["O", "2i", 0.2353, 0.0845, 0.0445], ["S", "2i", 0.1016, 0.1988, 0.6177], ["S", "2i", 0.319, 0.6576, 0.8196]], "relaxed_in": "r²SCAN", "starting_structure": "a measured one from the Crystallography Open Database"}, "values": {"conductivity_W_per_m_K": null}, "ground_state": {"method": "r²SCAN", "program": "dft", "energy_above_hull_meV_per_atom": 0, "magnetic_order": "none"}, "notes_on_the_results": {"notes": ["The conductivity isn't settled, since at 600 K the calculated widths of its phonons are on average 20.4% of their frequencies, counting none as over 100%, and we trust this perturbation theory only up to 8%. Without four-phonon scattering, whose calculated rates are unsure once they are so high, the mean width would be 6.9%. The fitted force constants give no imaginary phonon.", "The solution itself came to 0.55 W/(m K), as a mean over directions. That and the figures below may be far off, and count as no values. In our tests, crystals that were too anharmonic mostly came out at 0.4 to 0.9 times their measured conductivities, but CuI at 4 times. The force constants were fitted to the forces in 142 randomly displaced supercells, with Born charges found by perturbation theory with r²SCAN.", "By direction, the solution came to 0.58 W/(m K) along a, 0.50 along b and 0.52 along c, and its principal values are 0.49, 0.53 and 0.62. The lowest lies 29° from the normal to a and c.", "The heat capacity is 1.72 MJ/(m³ K). In displacements as large as classical thermal motion's, the cubic forces are 25% of the harmonic ones. The strongest bonds set that figure, which says little of a loosely held atom. Over all the modes, most of which carry little heat, the phonons' widths are on average 20.4% of their frequencies, and would be 6.9% without four-phonon scattering. Four-phonon collisions make 38% of the scattering of those that carry the heat.", "Half of the heat is carried by phonons below 39 cm⁻¹, and nine tenths below 321, in a spectrum that reaches 730 and whose widest gap runs from 340 to 624. Half is carried by free paths of over 3.5 nm, in modes that hold 0.92% of the heat capacity. Half is carried by phonons that are faster than 2.2 km/s, and half by those that live longer than 1.6 ps. These medians follow whichever modes still carry the heat, so more scattering can raise them.", "By frequency, in steps of 100 cm⁻¹ from zero, the shares of the heat are 70, 9, 8, 4, 0, 0 and 5%, with 4% above 700. By branch, counted from the lowest at each wavevector, the first 6 carry 24, 29, 14, 1, 0 and 0%, and the other 27 together 32%.", "These are the 8 modes with the largest shares of the heat on this mesh of 891 wavevectors, each with its number of equivalent wavevectors, its frequency, speed and lifetime, and their joint share: branch 3 at q = (0, 0, 1/9), ×2, 24 cm⁻¹, 4.0 km/s, 6.9 ps, 2.3%; branch 2 at q = (1/11, 1/9, 0), ×2, 17 cm⁻¹, 2.8 km/s, 12 ps, 1.9%; branch 2 at q = (0, 1/9, 0), ×2, 14 cm⁻¹, 2.6 km/s, 12 ps, 1.7%; branch 1 at q = (0, 0, 1/9), ×2, 12 cm⁻¹, 2.2 km/s, 15 ps, 1.6%; branch 2 at q = (0, 1/9, 1/9), ×2, 19 cm⁻¹, 2.5 km/s, 12 ps, 1.5%; branch 2 at q = (1/11, 0, 0), ×2, 13 cm⁻¹, 2.7 km/s, 11 ps, 1.4%; branch 2 at q = (0, 0, 1/9), ×2, 15 cm⁻¹, 2.5 km/s, 10 ps, 1.4%; branch 1 at q = (1/11, 0, 0), ×2, 12 cm⁻¹, 2.6 km/s, 9.8 ps, 1.3%. The modes nearest Γ also stand for the longer waves that the mesh misses, so their shares, and those of the lowest frequencies, depend on the mesh. The four-phonon rates are sampled at random, so the lifetime and share of a mode that is scattered mostly that way can be far off.", "It would be 54% higher without four-phonon scattering, the same with one isotope of each element, and 1% lower by relaxation times, which treat every collision as resisting the flow. Tunnelling between modes gives 41% of it, or 0.23 W/(m K), which is left out of the shares of the heat above. Our own correction for the longest sound waves, which phono3py's mesh samples poorly, gives 7% of the conductivity. In grains of 100 nm, whose walls scatter every phonon, it is 0.52 W/(m K), or 95% as much. That includes 0.23 W/(m K) of tunnelling, which was calculated again with the walls' scattering added to the modes' widths. Of the heat in those grains, tunnelling aside, half is carried below 42 cm⁻¹ and nine tenths below 331, and the lowest three branches carry 64%. With tunnelling, the conductivity within such a grain is 0.56 W/(m K) along a, 0.48 along b and 0.49 along c. Tunnelling isn't calculated again for the mean values without four-phonon scattering and with one isotope of each element, but is held at 0.23 W/(m K).", "By the fitted force constants, the lowest optical mode at Γ is 66 cm⁻¹, with 37% of its kinetic energy on Na, 34% on S (30% on S2) and 27% on Ba; and the lowest mode of the waves that double the cell, at q = (0, 1/2, 0), is 31 cm⁻¹, moving the atoms mostly along a, with 46% of its kinetic energy on Ba, 33% on U and 14% on S. Under 40 cm⁻¹ the fit can be off by tens of cm⁻¹, and can hide a weak instability. A mode can be low because its atoms are heavy, so these shares needn't show which atom is held most loosely.", "At 600 K its phonons are strongly damped. Heat then also shifts their frequencies, which is left out, and can change the value by a third or more.", "A separate calculation of its harmonic spectrum, by frozen waves, found no imaginary mode at its own wavevectors."]}, "run_times": {"this_property": ["Drawing of randomly displaced supercells: 2 s on 4 vCPUs (AMD EPYC).", "r²SCAN single point, 132 runs: from 18 s (33 atoms, 12 k-points) to 1.7 min (55 atoms, 18 k-points) on 16 vCPUs (AMD EPYC), summing to 80 min.", "r²SCAN single point, 14 runs (33 atoms): from 42 s (9 k-points) to 70 s (2×2×2 k-mesh) on 4 vCPUs (AMD EPYC), summing to 12 min.", "r²SCAN DFPT permittivity and Born charges with their ground state (11 atoms, 120 k-points, 288-point k-mesh for the field's response in a reduced basis, 8×8×8 k-mesh for the sum of the electric susceptibility): 3.5 min on 16 vCPUs (AMD EPYC).", "phono3py and FourPhonon, phonon Boltzmann transport with three-phonon scattering and randomly sampled four-phonon processes, after a fit of force constants to given forces (11 atoms, 891 three-phonon q-points): 10 min on 16 vCPUs (AMD EPYC).", "Together these used 26 vCPU-hours."]}}